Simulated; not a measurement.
{"formula": "Al2O3", "space_group": "C2/m", "property": "dielectric response", "method": {"name": "r²SCAN perturbation theory, at 0 K", "program": "dft", "known_error": "In our tests against measurements, in r²SCAN, electronic permittivities of main-group and closed-shell compounds were typically 4% too high (65 crystals), and static ones under 20 were 4% off (85, mostly measured at room temperature)."}, "notes": ["The indices and the reflectance, at normal incidence, hold well below the gap and above the vibrations, and the polarisability is by Clausius and Mossotti's relation. A single permittivity is a mean over directions, and the single index and the reflectance follow from the mean electronic permittivity. The principal indices are listed lowest first, and the birefringence is their spread.", "Tensors have x along a and y in the plane of a and b, and a Born tensor is that of the atom at its site's listed position, with a row for each direction of the field. An element's sites are numbered in the structure's order.", "The listed frequencies are harmonic, at Γ and transverse, with each degenerate set given once. Stability away from Γ wasn't calculated.", "The remaining notes are on the crystal's structure and ground state.", "A crystal with this formula and space group has been made, but this one began from another, predicted structure, and needn't have the same arrangement of atoms.", "The gap in r²SCAN is typically 20 to 30% too narrow, by our tests."], "values": {"static_permittivity": 7.51, "electronic_permittivity": 2.66, "ionic_permittivity": 4.86, "refractive_index": 1.63, "principal_refractive_indices": [1.61, 1.632, 1.648], "birefringence": 0.039, "reflectance_below_the_gap": 0.057, "electronic_polarisability_Å3_per_formula_unit": 4.66, "static_permittivity_tensor": [[6.32, 0, 0.12], [0, 5.42, 0], [0.12, 0, 10.8]], "electronic_permittivity_tensor": [[2.61, 0, -0.05], [0, 2.66, 0], [-0.05, 0, 2.7]], "born_charges_e": [{"site": "Al1", "mean": 2.78, "tensor": [[3.09, 0, 0], [0, 2.71, 0], [0.03, 0, 2.55]]}, {"site": "Al2", "mean": 2.7, "tensor": [[2.2, 0, -0.16], [0, 2.75, 0], [-0.25, 0, 3.15]]}, {"site": "O1", "mean": -1.79, "tensor": [[-2.19, 0, -0.29], [0, -1.28, 0], [-0.31, 0, -1.91]]}, {"site": "O2", "mean": -1.81, "tensor": [[-1.23, 0, 0.26], [0, -2.12, 0], [0.38, 0, -2.08]]}, {"site": "O3", "mean": -1.89, "tensor": [[-1.87, 0, 0.2], [0, -2.07, 0], [0.15, 0, -1.72]]}], "infrared_active_frequencies_cm-1": [185, 245, 295, 329, 387, 486, 582, 614, 725, 727, 772, 830], "permittivity_that_each_adds": [0.99, 0.03, 0.74, 0.29, 0.29, 1.41, 0.01, 0.23, 0.06, 0.44, 0.15, 0.2], "other_optical_frequencies_cm-1": [173, 224, 297, 305, 360, 389, 435, 491, 550, 593, 625, 687, 775, 840, 927], "highest_polar_longitudinal_frequency_cm-1": 970}, "measured": ["Measured on Al2O3 (phase not stated): electronic permittivity 3.1 (from n squared).", "Measured on Al2O3 (amorphous): electronic permittivity 3.2.", "Measured on Al2O3 (corundum, R-3c): highest zone-centre phonon 751 cm⁻¹ (ceramic, Raman backscattering).", "Measured on Al2O3 (corundum, R-3c): refractive index 1.76 (average value).", "Measured on Al2O3 (sapphire, R-3c): refractive index 1.769 (at 589.3 nm, 293 K).", "Measured on Al2O3 (phase not stated): refractive index 1.768 (single crystal, at 589.3 nm, 300 K).", "Measured on Al2O3 (corundum, R-3c): size of the birefringence 0.008 (ruby and sapphire varieties).", "Measured on Al2O3 (sapphire, R-3c): size of the birefringence 0.008 (single crystal, at 1053 nm).", "Measured on Al2O3 (phase not stated): size of the birefringence 0.008.", "Measured on Al2O3 (corundum, R-3c): static permittivity 9 (298 K, at 60 Hz).", "Measured on Al2O3 (corundum, R-3c): static permittivity 9.8 (substrate ceramic).", "Measured on Al2O3 (R-3c): static permittivity 9.9 (ceramic, 99% alumina)."], "structure": {"cell": {"a": 9.738, "b": 3.261, "c": 7.147, "beta": 104.64}, "sites": [["Al", "4i", 0.115, 0, 0.4313], ["Al", "4i", 0.238, 0, 0.8433], ["O", "4i", 0.0734, 0, 0.6664], ["O", "4i", 0.1923, 0, 0.0869], ["O", "4i", 0.3242, 0, 0.6234]], "relaxed_in": "r²SCAN", "starting_structure": "a calculated one from the Alexandria database"}, "ground_state": {"method": "r²SCAN", "program": "dft", "energy_above_hull_meV_per_atom": 88, "magnetic_order": "none"}, "notes_on_the_results": {"notes": ["Of the 4.86 that the ions add to the mean permittivity, 1.41 comes from the vibration at 486 cm⁻¹ (kinetic energy 52% O and 48% Al), 0.99 from that at 185 cm⁻¹ (83% O and 17% Al) and 0.74 from that at 295 cm⁻¹ (56% Al and 44% O). The polar vibrations' mean frequency, weighted by what each adds and taken over inverse squares, is 309 cm⁻¹.", "The lowest optical vibration's kinetic energy is 58% Al and 42% O, and the highest one's 84% O and 16% Al.", "The structure's symmetry forbids piezoelectricity.", "The remaining notes are on the crystal's structure and ground state.", "The crystal lies 88 meV per atom above another structure of this formula, a measured one (COD 2300448) in space group R-3c."]}, "run_times": {"this_property": ["r²SCAN DFPT Γ-point phonons, permittivity and Born charges with their ground state (10 atoms, 108 k-points, further k-points of its own for the field's response): 14 s on 16 vCPUs (AMD EPYC)."]}}